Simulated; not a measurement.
{"property": "formation energy and charge levels of a defect in a 2D semiconductor or insulator", "host": "monolayer WSe₂ (2H)", "formula": "WSe2", "defect": "N on a site of Se beside N on a site of Se across the layer", "symbol": "N_Se–N_Se(across)", "series": ["Atoms on a site of Se, beside another of the same across the layer, in monolayer WSe₂, with what is put in changing", "Monolayers with N on the site of an anion beside N on the site of an anion across the layer, with the host changing"], "method": "Plane-wave PAW DFT in our DFT code, on a free-standing monolayer that repeats only in its plane, with no symmetry and no vibrations. r²SCAN+rVV10 made 67 rough relaxations in a cell of 48 sites at one k-point, from different sites, remade bonds, random moves and net spins, and from the lowest neutral shapes among 120 relaxations in the learned potential PET-MAD and in another. r²SCAN+rVV10 relaxed the lowest few at each charge in the main cell of 108 sites at Γ, and HSE06, which has no dispersion here, relaxed the lowest few of those, and each charge's shape at the next. r²SCAN+rVV10 also tried HSE06's lowest. rev-vdW-DF2 relaxed only r²SCAN+rVV10's lowest, or failing that HSE06's. Each of these three functionals has its own lattice, which is held. Forces were brought under 0.025 eV/Å. The charges from −2 to +2 were tried. The screened hybrid is a single point on HSE06's structure. It is r²SCAN with a share of exact exchange that follows the sheet's calculated screening, from 6% at short range to 100% at long range. Spin–orbit coupling is only in the values that name it, which are single points with any moment along the normal. Each listed charge's lowest state in the main cell was tested by our DFT code's search for lower electronic states. A charged cell is corrected to a lone defect by our own form of the dielectric-slab correction (after Komsa and others, Phys. Rev. X 4, 031044), with r²SCAN+rVV10's static polarisabilities and the far atoms' potentials.", "lab_check_and_known_error": "This kind missed its lab check for levels, sites and ionisation energies, and passed it for the type of doping. The levels were measured by tunnelling in Mo and W dichalcogenides on substrates, while these sheets are free, and are themselves uncertain by 0.1 to 0.35 eV. With spin–orbit shifts added, HSE06's one-electron levels missed 21 measured depths by 0.30 eV on average (14% of the gap, against a mark of 10%), mostly by being shallower, and ordered 87% of clearly different pairs rightly. Its charge transition levels missed 12 by 0.29 eV (15%), the screened hybrid's by 0.27 (14%), and both ordered only 55% rightly. HSE06 had the measured type of doping in 24 of 26 cases, and the site, shape or spin in 10 of 14, some of them measured on thicker crystals, and two hosts' ionisation energies missed by 3% on average. Before doubtful measurements were set aside those were 25 of 29, 10 of 15 and, for three hosts, 6%. No formation energy was checked against a measurement. In r²SCAN+rVV10, and mostly in Mo and W dichalcogenides, a cell about twice as large moved formation energies and levels by 0.02 eV on average (under 1% of the mean energy or gap), though a shallow carrier's can move by 0.2. In that functional VASP repeated 49 formation energies to 0.02 eV on average (0.7% of their mean size), and 99 levels to under 0.01 eV (0.3% of the gap). In 59 cases from across this kind, a search with three times the starts found an HSE06 state that was over 0.1 eV lower (4% of a typical gap) at 10 of 195 charges, by up to 0.85 eV, though at none in a Mo or W dichalcogenide.", "definitions": "A defect counts as named while its guests stay near their sites and no other atom leaves its own by most of a bond. Other defects of the same atoms, such as swaps, weren't searched in full. Charge transition levels are thermodynamic, between the lowest shapes and spins found at each charge, and include the weakly screened energy of charging a sheet in vacuum. Of the band gaps, only the screened hybrid's and G₀W₀'s have that energy too, so a level just beyond another method's edge (a negative depth) can be inside a free sheet's gap. The screened hybrid's depths can be a few tenths of an eV too large, as its gap is mostly wider than G₀W₀'s and lacks spin–orbit coupling. A substrate or a dielectric would narrow the gap, and make donors and acceptors shallower. A carrier spreads over the cell if its mean weight on the outer half of the atoms is over 60% of that on all. A charge that is only such a carrier isn't counted, and a method that doesn't hold a charge has no value for its levels. A defect that is positive at mid-gap acts as a donor, and one that is negative as an acceptor, while a neutral one may still be a deep trap. There two charges are given where a level lies within 0.1 eV, and a neutral defect's spread carrier counts as given up. The screening length is 2π times the in-plane polarisability. One-electron levels are Kohn–Sham eigenvalues above that method's valence band, aligned by the far atoms with no charge correction. They're among the ten bands on either side of the last filled one, less those that spread over the cell. Without spin or spin–orbit coupling each holds two electrons. HSE06's solid reservoirs have r²SCAN+rVV10's cells, which are scaled to its own minimum unless they hold layers, chains or molecules. In a limit that is rich in one of the host's elements, the monolayer sets the other's, and no further compound is considered. A method in which the monolayer is unstable against its elements has no such limits. Heights count from the bent sheet, and nearest atoms are in Å from the defect's middle, with z along the normal. Moments are Hirshfeld's. A small v is a vacancy.", "notes": ["At the charge +2, r²SCAN+rVV10 didn't hold a further hole at the defect.", "At the charge +1, HSE06 didn't hold a further hole at the defect."], "host_values": {"lattice_constants_Å": {"HSE06": [3.287], "r²SCAN+rVV10": [3.299], "rev-vdW-DF2": [3.304]}, "bonds_in_HSE06_Å": {"W–Se": [2.52]}, "band_gap_eV": {"HSE06": 2.08, "screened hybrid": 2.58, "r²SCAN+rVV10": 1.7, "rev-vdW-DF2": 1.6, "r²SCAN+rVV10 with spin–orbit coupling": 1.41, "G₀W₀ from r²SCAN, on HSE06's structure": 2.35}, "valence_band_from_the_vacuum_eV": {"HSE06": -5.47, "screened hybrid": -5.77, "r²SCAN+rVV10": -5.34, "rev-vdW-DF2": -5.31, "r²SCAN+rVV10 with spin–orbit coupling": -5.09}, "static_screening_length_in_r²SCAN+rVV10_Å": 44.1, "formation_energy_eV_per_formula_unit": {"HSE06": -1.94, "r²SCAN+rVV10": -1.62, "rev-vdW-DF2": -1.48}}, "formation_energy_when_neutral_eV": {"from N₂ gas and solid Se (P3_121)": {"HSE06": 3.05, "r²SCAN+rVV10": 2.49, "rev-vdW-DF2": 2.33}, "on the two limits": "They are lower bounds, since a guest's own compounds with the host's elements may form first, which can raise them by several eV.", "W-rich, with N from N₂ gas": {"HSE06": 1.11, "r²SCAN+rVV10": 0.87, "rev-vdW-DF2": 0.85}, "Se-rich, with N from N₂ gas": {"HSE06": 3.05, "r²SCAN+rVV10": 2.49, "rev-vdW-DF2": 2.33}}, "energy_to_part_it_into_its_two_neutral_defects_eV": {"HSE06": 0.16, "r²SCAN+rVV10": -0.18, "rev-vdW-DF2": -0.26}, "charge_with_the_Fermi_level_at_mid_gap": {"HSE06": "0", "screened hybrid": "0", "r²SCAN+rVV10": "0", "rev-vdW-DF2": "0"}, "charges_stable_within_the_gap": {"HSE06": [0, -1, -2], "screened hybrid": [0, -1, -2]}, "charge_transition_levels": [{"transition": "(0/-1)", "from_the_vacuum_eV": {"HSE06": -4.13, "screened hybrid": -4.31, "r²SCAN+rVV10": -4.35, "rev-vdW-DF2": -4.36, "r²SCAN+rVV10 with spin–orbit coupling": -4.34}, "above_the_valence_band_eV": {"HSE06": 1.34, "screened hybrid": 1.46, "r²SCAN+rVV10": 1.0, "rev-vdW-DF2": 0.95, "r²SCAN+rVV10 with spin–orbit coupling": 0.75}, "below_the_conduction_band_eV": {"HSE06": 0.73, "screened hybrid": 1.12, "r²SCAN+rVV10": 0.71, "rev-vdW-DF2": 0.65, "r²SCAN+rVV10 with spin–orbit coupling": 0.66}}, {"transition": "(-1/-2)", "from_the_vacuum_eV": {"HSE06": -3.77, "screened hybrid": -3.81, "r²SCAN+rVV10": -3.84, "rev-vdW-DF2": -3.94, "r²SCAN+rVV10 with spin–orbit coupling": -3.85}, "above_the_valence_band_eV": {"HSE06": 1.71, "screened hybrid": 1.96, "r²SCAN+rVV10": 1.5, "rev-vdW-DF2": 1.38, "r²SCAN+rVV10 with spin–orbit coupling": 1.24}, "below_the_conduction_band_eV": {"HSE06": 0.37, "screened hybrid": 0.62, "r²SCAN+rVV10": 0.2, "rev-vdW-DF2": 0.22, "r²SCAN+rVV10 with spin–orbit coupling": 0.17}}], "agreement_of_the_methods": "HSE06, r²SCAN+rVV10 and rev-vdW-DF2 agree on the sign of the formation energy from the elements, and span 0.72 eV, or 24% of the largest. HSE06, screened hybrid, r²SCAN+rVV10 and rev-vdW-DF2 agree on its charge at mid-gap. From the vacuum, the 4 functionals' (0/-1) levels span 0.23 eV, or 11% of HSE06's gap. From the vacuum, the 4 functionals' (-1/-2) levels span 0.17 eV, or 8% of HSE06's gap.", "states": [{"charge": 0, "method": "HSE06", "net_spin_μB": 0, "structure": "One N lies 0.90 Å inwards from a site of Se, with 1 N at 1.52 Å and 3 W at 2.04 Å. One N lies 0.90 Å inwards from a site of Se, with 1 N at 1.52 Å and 3 W at 2.04 Å. The two sites are 3.32 Å apart, one above the other. The N and the other N are 1.52 Å apart.", "Bader_charges_e": ["N -0.97", "N -0.97"], "one_electron_levels_in_the_gap_eV": {"HSE06": [], "r²SCAN+rVV10 with spin–orbit coupling": []}, "nearest_atoms": ["N 0.00 0.00 0.76", "N 0.00 0.00 -0.76", "W 0.00 -1.89 0.00", "W -1.64 0.95 0.00", "W 1.64 0.95 0.00", "Se -1.64 2.81 1.68", "Se -1.64 2.81 -1.68", "Se 1.61 -2.82 1.68", "Se 1.61 -2.82 -1.68", "Se 3.25 0.01 1.68", "Se 3.25 0.01 -1.68", "Se 1.64 2.81 -1.68", "Se -3.25 0.01 1.68", "Se -3.25 0.01 -1.68", "Se -1.61 -2.82 1.68", "Se -1.61 -2.82 -1.68", "Se 1.64 2.81 1.68", "W 3.24 -1.87 0.00", "W 0.00 3.75 0.00", "W -3.25 -1.87 0.00"], "next_states_found": [{"higher_by_eV": {"HSE06": 0.69}, "net_spin_μB": 2, "structure": "One N lies 0.57 Å inwards from a site of Se, with 3 W at 2.04 Å. One N lies 0.57 Å inwards from a site of Se, with 3 W at 2.04 Å. The two sites are 3.32 Å apart, one above the other. The N and the other N are 2.17 Å apart."}]}, {"charge": -1, "method": "HSE06", "net_spin_μB": 1, "structure": "One N lies 0.57 Å inwards from a site of Se, with 3 W at 2.04 Å. One N lies 0.57 Å inwards from a site of Se, with 3 W at 2.04 Å. The two sites are 3.32 Å apart, one above the other. The N and the other N are 2.18 Å apart.", "largest_moments_μB": ["N 0.45", "N 0.45"], "Bader_charges_e": ["N -1.16", "N -1.16"], "one_electron_levels_in_the_gap_eV": {"HSE06": ["0.20: down, filled, 57% on W, 32% on Se, 11% on N", "1.66: down, empty, 70% on N, 15% on Se, 15% on W"], "r²SCAN+rVV10 with spin–orbit coupling": ["0.76: empty"]}, "charge_correction_eV": 0.76, "nearest_atoms": ["N 0.00 0.00 1.09", "N 0.00 0.00 -1.09", "W 0.00 -1.73 0.00", "W -1.49 0.86 0.00", "W 1.49 0.86 0.00", "Se -1.62 2.78 1.66", "Se 1.60 -2.79 1.66", "Se 3.21 0.01 1.66", "Se 1.62 2.78 1.66", "Se -1.60 -2.79 1.66", "Se -1.62 2.78 -1.66", "Se 1.60 -2.79 -1.66", "Se 3.21 0.01 -1.66", "Se 1.62 2.78 -1.66", "Se -3.21 0.01 1.66", "Se -3.21 0.01 -1.66", "Se -1.60 -2.79 -1.66"], "next_states_found": [{"higher_by_eV": {"HSE06": 0.25}, "net_spin_μB": 1, "structure": "One N lies 0.46 Å inwards from a site of Se, with 3 W at 2.02 Å. One N lies 0.46 Å inwards from a site of Se, with 3 W at 2.02 Å. The two sites are 3.32 Å apart, one above the other. Of the host's atoms, these have drawn together: W–W from 3.29 to 2.83 Å (×3). The N and the other N are 2.40 Å apart."}, {"higher_by_eV": {"HSE06": 0.77}, "net_spin_μB": 1, "structure": "One N lies 0.92 Å inwards from a site of Se, with 1 N at 1.49 Å and 3 W at 2.05 Å. One N lies 0.92 Å inwards from a site of Se, with 1 N at 1.49 Å and 3 W at 2.05 Å. The two sites are 3.32 Å apart, one above the other. The N and the other N are 1.48 Å apart."}]}, {"charge": -2, "method": "HSE06", "net_spin_μB": 0, "structure": "One N lies 0.45 Å inwards from a site of Se, with 3 W at 2.03 Å. One N lies 0.46 Å inwards from a site of Se, with 3 W at 2.03 Å. The two sites are 3.32 Å apart, one above the other. Of the host's atoms, these have drawn together: W–W from 3.29 to 2.83 Å (×3). The N and the other N are 2.41 Å apart.", "Bader_charges_e": ["N -1.28", "N -1.28"], "one_electron_levels_in_the_gap_eV": {"HSE06": ["0.31: filled, 58% on W, 33% on Se, 9% on N"], "r²SCAN+rVV10 with spin–orbit coupling": ["0.14 (×2): filled"]}, "charge_correction_eV": 3.07, "nearest_atoms": ["N 0.00 0.00 1.21", "N 0.00 0.00 -1.20", "W 0.00 -1.63 0.00", "W -1.42 0.82 0.00", "W 1.42 0.82 0.00", "Se -1.61 2.76 -1.65", "Se -1.61 2.76 1.65", "Se 3.20 0.01 -1.65", "Se 1.61 2.76 -1.65", "Se -3.20 0.01 -1.65", "Se -1.59 -2.78 -1.65", "Se 1.59 -2.78 -1.65", "Se 3.20 0.01 1.65", "Se 1.61 2.76 1.65", "Se -3.20 0.01 1.66", "Se -1.59 -2.78 1.66", "Se 1.59 -2.78 1.66"]}], "lowest_neutral_shapes_of_the_search": [{"method": "r²SCAN+rVV10, roughly, in the small cell", "above_the_lowest_eV": 0.0, "net_spin_μB": 0, "structure": "One N lies 0.88 Å inwards from a site of Se, with 1 N at 1.55 Å and 3 W at 2.05 Å. One N lies 0.89 Å inwards from a site of Se, with 1 N at 1.55 Å and 3 W at 2.05 Å. The two sites are 3.32 Å apart, one above the other. The N and the other N are 1.55 Å apart."}, {"method": "r²SCAN+rVV10, roughly, in the small cell", "above_the_lowest_eV": 0.59, "net_spin_μB": 0, "structure": "One N lies 0.46 Å inwards from a site of Se, with 3 W at 2.03 Å. One N lies 0.46 Å inwards from a site of Se, with 3 W at 2.03 Å. The two sites are 3.32 Å apart, one above the other. Of the host's atoms, these have drawn together: W–W from 3.30 to 2.83 Å (×2) and W–W from 3.30 to 2.85 Å. The N and the other N are 2.40 Å apart."}], "run_times": ["r²SCAN+rVV10 single point in our DFT code (48 atoms): 18 s on 4 vCPUs (AMD EPYC).", "r²SCAN+rVV10 rough relaxations of the search, up to eight in turn, in our DFT code, 13 runs (48 atoms): 46 to 1,010 s each on 4 vCPUs (AMD EPYC, Intel Xeon).", "relaxations with a learned potential, and not DFT (48 atoms): 4 s on one shared H100.", "relaxations with the learned potential PET-MAD, and not DFT (48 atoms): 114 s on 16 vCPUs (AMD EPYC).", "r²SCAN+rVV10 single point in our DFT code, 5 runs (108 atoms): 47 to 107 s each on 16 vCPUs (AMD EPYC, Intel Xeon).", "r²SCAN+rVV10 relaxation in our DFT code, 10 runs (108 atoms): 61 to 430 s each on 16 vCPUs (AMD EPYC, AMD EPYC 9755, Intel Xeon).", "HSE06 single point in our DFT code (108 atoms): 17 s on one H200.", "HSE06 relaxation in our DFT code, 4 runs (108 atoms): 262 to 1,856 s each on 16 vCPUs (AMD EPYC, AMD EPYC 9755).", "HSE06 relaxation in our DFT code, 4 runs (108 atoms): 22 to 33 s each on one H100.", "HSE06 search for a lower electronic state in our DFT code, 3 runs (108 atoms): 46 to 83 s each on one H100.", "r²SCAN+rVV10 search for a lower electronic state in our DFT code, 3 runs (108 atoms): 231 to 902 s each on 16 vCPUs (AMD EPYC, Intel Xeon).", "screened hybrid single point in our DFT code (108 atoms): 36 s on one H200.", "screened hybrid single point with a search for a lower electronic state in our DFT code, 3 runs (108 atoms): 59 to 115 s each on one H100.", "rev-vdW-DF2 single point in our DFT code (108 atoms): 42 s on 16 vCPUs (AMD EPYC).", "rev-vdW-DF2 relaxation with a search for a lower electronic state in our DFT code, 3 runs (108 atoms): 78 to 699 s each on 16 vCPUs (AMD EPYC, Intel Xeon).", "r²SCAN+rVV10 spin–orbit single point in our DFT code (108 atoms): 15 s on one H200.", "r²SCAN+rVV10 spin–orbit single point with a search for a lower electronic state in our DFT code, 3 runs (108 atoms): 24 to 42 s each on one H100."]}